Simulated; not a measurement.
{"formula": "Y5Mg8Cu5", "space_group": "Pmma", "property": "Bader charges", "method": {"name": "r²SCAN, with Bader's analysis of the density", "program": "our DFT code", "known_error": "In our tests on over 100 crystals, our DFT code's and VASP's mean charges of an element differed by 0.01 e in the median, and by about 0.3 e at most, in perchlorates, where our DFT code's match a calculation with all the electrons."}, "notes": ["Sites are numbered by element in the order of the structure's list, and are given only where an element's atoms differ by 0.05 e or more.", "A Bader charge is not an oxidation state: in a salt it's usually smaller, and in an alloy it also counts how the atoms share the space.", "Our own script averages the atoms' charges, and gives any maximum of the density on a bond between two like atoms of a non-metal or metalloid to those atoms.", "Electrons between the atoms, as in an electride, count as an atom's unless the density has a maximum there."], "structure": {"cell": {"a": 26.459, "b": 3.957, "c": 7.421}, "sites": [["Y", "2e", 0.25, 0, 0.1988], ["Y", "4i", 0.106, 0, 0.0747], ["Y", "4i", 0.1496, 0, 0.5726], ["Mg", "2b", 0, 0.5, 0], ["Mg", "2f", 0.25, 0.5, 0.5407], ["Mg", "4i", 0.0238, 0, 0.7004], ["Mg", "4j", 0.0606, 0.5, 0.4044], ["Mg", "4j", 0.1905, 0.5, 0.9044], ["Cu", "2e", 0.25, 0, 0.7819], ["Cu", "4j", 0.0888, 0.5, 0.7844], ["Cu", "4j", 0.167, 0.5, 0.2825]], "relaxed_in": "r²SCAN", "starting_structure": "a calculated one from the Materials Project"}, "values": {"mean_charges_e": {"Y": 1.48, "Mg": 0.86, "Cu": -2.86}, "charges_of_unlike_sites_e": {"Mg1": 0.73, "Mg2": 1.23, "Mg3": 0.59, "Mg4": 0.62, "Mg5": 1.26, "Cu1": -3.11, "Cu2": -3.03, "Cu3": -2.57}, "mean_basin_volumes_Å3": {"Y": 18.5, "Mg": 13.4, "Cu": 37.8}}, "ground_state": {"method": "r²SCAN", "program": "our DFT code", "energy_above_hull_meV_per_atom": 1, "magnetic_order": "none"}, "run_times": {"this_property": ["Our DFT code, r²SCAN single point with Bader charges (36 atoms, 112 k-points): 80 s on 16 vCPUs (AMD EPYC)."]}}